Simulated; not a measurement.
{"formula": "Y3IrSn", "space_group": "Cmcm", "property": "electric field gradients and quadrupole couplings", "method": {"name": "r²SCAN", "program": "dft", "known_error": "These runs use's own PAW data, which differ from the ground state's."}, "notes": ["The gradients are for atoms at rest. Vzz is the tensor's principal value of largest size. A coupling is the size of eQVzz/h, for the isotope's tabulated quadrupole moment Q (Stone, IAEA, INDC(NDS)-0833, 2021). A site's number counts its element's sites in the structure's order.", "Spin–orbit coupling is left out, which can move the gradients at and beside Ir and Sn. In our tests it moved some heavy elements' by next to nothing, and Bi's in Bi₂Se₃ by over half."], "caution": "Some of these results are doubtful; see the notes after them.", "structure": {"cell": {"a": 4.436, "b": 11.89, "c": 10.276}, "sites": [["Y", "4c", 0, 0.078, 0.25], ["Y", "8f", 0, 0.3593, 0.0512], ["Ir", "4a", 0, 0, 0], ["Sn", "4c", 0, 0.7683, 0.25]], "relaxed_in": "r²SCAN", "starting_structure": "a calculated one from the Alexandria database"}, "values": {"sites": {"Y1": {"Vzz_1e21_V_per_m2": -5.91, "asymmetry": 0.53}, "Y2": {"Vzz_1e21_V_per_m2": 6.9, "asymmetry": 0.32}, "Ir": {"Vzz_1e21_V_per_m2": 12.1, "asymmetry": 0.55, "Vzz_axis": "at 12° to its shortest bond (to Y)", "isotope": "191Ir", "quadrupole_coupling_size_MHz": 240, "highest_NQR_line_MHz": 126}, "Sn": {"Vzz_1e21_V_per_m2": -17.8, "asymmetry": 0.5}}}, "ground_state": {"method": "r²SCAN", "program": "dft", "energy_above_hull_meV_per_atom": 101, "magnetic_order": "none"}, "notes_on_the_results": {"notes": ["By Löwdin's projections in the DFT code, Ir's d orbitals hold 8.17 electrons, and dxy + dx²−y² − (dxz + dyz)/2 − dz² is +0.02, with z along the axis of Vzz. These counts move charge from anions to cations, so they compare only between sites with like neighbours, and to about 0.03 electron. A positive imbalance makes Vzz more positive, but uneven p orbitals, which aren't counted, often outweigh it.", "The gradient at Ir is less sure than the known error says.", "At Y1, Y2 and Sn, a coarser mesh of k-points may change the gradient by up to a quarter, or by 0.04 × 10²¹ V/m² where it is small."]}, "run_times": {"this_property": ["r²SCAN single point with electric field gradients (10 atoms, 1,470 k-points): 2.4 min on 4 vCPUs (Intel Xeon).", "r²SCAN single point with electric field gradients on a coarser k-mesh as a check (10 atoms, 800 k-points): 81 s on 4 vCPUs (Intel Xeon).", "r²SCAN single point (10 atoms, 384 k-points): 27 s on 4 vCPUs (AMD EPYC).", "Together these used 17 vCPU-minutes."]}}